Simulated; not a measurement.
{"formula": "La2Mg4CoPd", "space_group": "Amm2", "property": "magnetic ordering temperature, exchange couplings and magnons", "method": {"name": "r²SCAN linear response, with a classical Monte Carlo", "program": "The DFT code and UppASD 6.0.2"}, "notes": ["These values belong to the calculated collinear order, which may well not be the real one, and another order would have others.", "The spins are turned slightly, with all the electrons free to relax, and the energy is mapped on E = −Σ J e·e over pairs of unit vectors, so a positive J favours parallel spins.", "The Curie–Weiss temperature is much rougher than an ordering temperature, and can have the wrong sign where couplings compete.", "A coupling's neighbours are the number of such pairs that an atom of its first site has, on average.", "An element's sites are numbered as they come in the structure.", "The remaining notes are on the crystal's structure and ground state.", "r²SCAN puts the magnetic metals Cr, Fe and Co too low in energy beside many of their compounds, so one that has been made can seem unstable, most of all where that element is among its competing phases.", "r²SCAN can give a metal moments that are too large, or that the real one lacks, and can choose the wrong order."], "values": {"curie_temperature_K": 208, "mean_field_temperature_K": 285, "curie_weiss_temperature_K": 285, "model_keeps_the_order": true, "magnon_bandwidth_meV": 175, "spin_wave_stiffness_meV_Å2": 709, "exchange_stiffness_pJ_per_m": 1.9, "mean_spins_with_what_they_induce_μB": {"Co": 1.29}, "chief_couplings": [{"pair": "Co–Co", "distance_Å": 4.27, "neighbours": 2, "J_meV": 18.4}, {"pair": "Co–Co", "distance_Å": 5.62, "neighbours": 4, "J_meV": 4.8}, {"pair": "Co–Co", "distance_Å": 8.25, "neighbours": 4, "J_meV": 1.1}, {"pair": "Co–Co", "distance_Å": 8.5, "neighbours": 2, "J_meV": 2.5}, {"pair": "Co–Co", "distance_Å": 9.51, "neighbours": 4, "J_meV": 0.8}, {"pair": "Co–Co", "distance_Å": 10.19, "neighbours": 8, "J_meV": 0.38}, {"pair": "Co–Co", "distance_Å": 10.4, "neighbours": 2, "J_meV": 1.3}]}, "structure": {"cell": {"a": 8.497, "b": 4.268, "c": 10.397}, "sites": [["La", "2a", 0, 0, 0], ["La", "2b", 0.5, 0, 0.1159], ["Mg", "4c", 0.1945, 0, 0.7135], ["Mg", "4c", 0.3041, 0, 0.4025], ["Co", "2a", 0, 0, 0.2841], ["Pd", "2b", 0.5, 0, 0.832]], "relaxed_in": "r²SCAN", "starting_structure": "a calculated one from the Open Quantum Materials Database"}, "ground_state": {"method": "r²SCAN", "program": "dft", "energy_above_hull_meV_per_atom": 58, "magnetic_order": "ferromagnetic"}, "notes_on_the_results": {"notes": ["In this calculation it is a metal. The moment on La1 (0.19 μB) counts as induced, and not as a spin. Induced moments are by Hirshfeld's partitioning.", "All of one atom's couplings add up to: Co +73.6 meV. The model fades them out between 12 and 24 Å, and each sum is of the faded ones, though the chief couplings are given whole.", "In the model this order is stable against every small turn, so no spiral, canting or other order lies lower.", "The magnons are from linear spin-wave theory without anisotropy. Their stiffness is the geometric mean of three principal values that run from 590 to 830 meV Å². The higher magnons would be broadened by the electrons' spin flips.", "The response is on a k-mesh of 648 points, with a smearing of 0.1 eV.", "A metal's distant couplings converge slowly. In our test on 142 metals of up to 16 atoms, by the force theorem, a k-mesh 1.5 times as fine, with the couplings faded out by 36 Å, changed the mean-field temperature by a median 1%. It changed those stiffnesses and magnon speeds that we would give as values by a median 3%, and one in ten by over 14%, and it reversed the order's stability against small turns in 9 of the metals."]}, "run_times": {"this_property": ["r²SCAN single point (8 atoms, 80 k-points, spin-polarised, light settings): 19 s on 4 vCPUs (AMD EPYC).", "r²SCAN single point with exchange couplings (8 atoms, 648 k-points, spin-polarised): 5.5 min on 16 vCPUs (Intel Xeon).", "UppASD, classical Heisenberg Monte Carlo temperature scan with the model's ground state and spin waves (1 spin and 155 couplings per cell, supercells of some thousands of spins): 3.0 min on 2 vCPUs (AMD EPYC).", "Together these used 96 vCPU-minutes."]}}